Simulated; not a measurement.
{"formula": "Rb3Ca2USe6", "space_group": "C2/m", "property": "magnetic ordering temperature, exchange couplings and magnons", "method": {"name": "r²SCAN+rVV10 fit to collinear orders' energies, with a classical Monte Carlo", "program": "The DFT code and UppASD 6.0.2", "known_error": "Our tests had too few crystals with such spins to give its error."}, "notes": ["These values belong to the calculated collinear order, which may well not be the real one, and another order would have others.", "The couplings are from the energies of collinear orders, with the relaxed crystal held. 10 runs were made, in cells of up to 24 atoms. The k-meshes have 12 to 18 points.", "The Curie–Weiss temperature is much rougher than an ordering temperature, and can have the wrong sign where couplings compete.", "With the same couplings, quantum spins S would have mean-field and Curie–Weiss temperatures (S + 1)/S times as large as these classical ones.", "The remaining notes are on the crystal's structure and ground state.", "A partly filled 5f shell has several states in r²SCAN, and a calculation can end in one that is up to 0.1 eV per atom above the lowest, with another gap and another ranking of the magnetic orders.", "The ground state's moments on uranium are the spins alone, without the orbital moments that spin–orbit coupling brings. The real moments on uranium, and their order, may be quite different, or they may vanish.", "r²SCAN puts the filled 5f levels of uranium too high and the empty ones too low, so the real gap may be much wider than r²SCAN's.", "With spin–orbit coupling a gap in r²SCAN+rVV10 is usually too narrow, so it needn't be nearer the real one than the gap without.", "r²SCAN+rVV10 can choose the wrong magnetic order, or give one to a crystal that really has none."], "caution": "Some of these results are doubtful; see the notes after them.", "values": {"neel_temperature_K": null}, "structure": {"cell": {"a": 7.368, "b": 12.751, "c": 8.228, "beta": 107.3}, "sites": [["Rb", "2a", 0, 0, 0], ["Rb", "4g", 0, 0.3266, 0], ["Ca", "4h", 0, 0.166, 0.5], ["U", "2d", 0, 0.5, 0.5], ["Se", "4i", 0.2543, 0, 0.6995], ["Se", "8j", 0.2223, 0.3432, 0.6967]], "relaxed_in": "r²SCAN+rVV10", "starting_structure": "a calculated one from the Alexandria database"}, "ground_state": {"method": "r²SCAN+rVV10", "program": "dft", "energy_above_hull_meV_per_atom": 0, "magnetic_order": "antiferromagnetic"}, "notes_on_the_results": {"notes": ["The fit is too poor for any of the figures below to be given as a value. Such a misfit comes from couplings of more than two spins, from orbitals that are filled differently in different orders, or from longer couplings than could be fitted.", "They are fitted to E = −Σ J e·e over pairs of unit vectors, so a positive J favours parallel spins. There are 4 couplings, out to 9.3 Å, which take in those of longer bonds. Of the couplings, 2 are too small to tell from none, and taken as none. The fit misses the energies by 0.23 meV per spin, where those energies span 1.7 meV per spin. The spins are U 1.0 μB, as their shares of the net moment when all are parallel. Spin–orbit coupling is left out, and the functional describes the f moments of U badly, so what follows may be far from the truth.", "The chief couplings in meV, each with the first atom's number of such neighbours and how their spins lie: U–U −0.35 (4 at 7.37 Å, half opposed), −0.34 (2 at 7.37 Å, opposed).", "All of one atom's couplings add up to: U +0.68 meV. In such a sum each counts as positive where it favours this order. In the model, parallel spins lie 1.4 meV per spin above this order, with the structure held.", "Cooled in UppASD, the model ends in a spiral or canted state, 0.18 meV per spin below this order. That gain is 34.4% of the cooled state's energy. In that state the U–U pairs at 7.37 Å that are parallel in this order have a mean cosine of −0.50, and the U–U pairs at 7.37 Å that are opposed in this order have a mean cosine of −0.50. The gain is under twice what the fit misses its own energies by, so it doesn't show which state is really lower.", "In a classical Monte Carlo (UppASD) the cooled state orders at 1.2 K, against 4.0 K in mean field. That state isn't the collinear order that was calculated. In one direction its order has next to no stiffness, since its layers or chains are hardly coupled or since couplings cancel, and a lone layer or chain of such spins never quite orders. So the Monte Carlo's figure is only an estimate: the temperature at which the order spreads across the finite sample that was simulated, or across one of its layers. Whether and where the real crystal orders would depend on its anisotropy and on quantum fluctuations, which are left out. The Curie–Weiss temperature is −8.0 K for these classical spins.", "The remaining notes are on the crystal's structure and ground state.", "The spins lie 7.4 Å or more apart and hardly couple, so they would be paramagnetic at all but the lowest temperatures.", "The ground state's band edges weren't searched for again with spin–orbit coupling, so its gap with that may be too wide."]}, "run_times": {"this_property": ["r²SCAN+rVV10 single point, 10 runs (24 atoms, spin-polarised): from 10 s (18 k-points) to 22 s (12 k-points) on 16 vCPUs, summing to 2.7 min.", "UppASD, classical Heisenberg Monte Carlo temperature scan with the model's ground state (2 spins and 6 couplings per cell, supercells of some thousands of spins): 42 s on 16 vCPUs (Intel Xeon).", "Together these used 55 vCPU-minutes."]}}